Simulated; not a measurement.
{"formula": "Co3CrN4", "space_group": "I-42m", "property": "orbital make-up of the electronic states", "method": {"name": "r²SCAN, with Löwdin's projections of the states", "program": "our DFT code", "known_error": "In our tests on 61 crystals, our DFT code and VASP agreed within 0.05 eV on a centre and 1 point on a share nine times in ten, but another choice of orbitals often changes a share by 10 to 60% of itself, and typically moves a centre by 0.1 eV, or by 0.3 for an early metal's d and 0.7 for a metal's p."}, "notes": ["Our DFT code projects the states on free atoms' orbitals, made orthogonal by Löwdin's method, and our own script averages over energy, so counts and shares are approximate.", "A shell's centre is the mean energy of the middle 80% of its filled states, over all its element's atoms, and its marks are the means around their 10% and 90% points. Its count includes its share of the bonds, so a formally empty shell has one too.", "What a shell has below the lowest energy that is counted, as in the 2s bands of N, O and F, is left out, so its count can be short.", "Energies are from the Fermi level, and states are counted down to −12 eV. A shell may have gaps between its marks, so its centre is a mean and needn't be a level. Weight in a distant band can pull a mark far out, and the centre too.", "Densities of states are of both spins, and are converged to about 5%, except beside narrow peaks and in dips. Those at the Fermi level are averaged over about 0.1 eV, so beside a steep edge they take in its tail.", "The rest of the states lies in shells that aren't named, such as most elements' outer s, or in no orbital, as between the atoms. Most metals' empty p shells aren't projected on, so their neighbours' counts and shares take in part of that weight.", "The remaining notes are on the crystal's structure and ground state.", "r²SCAN can give a metal moments that are too large, or that the real one lacks, and can choose the wrong order.", "r²SCAN puts the magnetic metals Cr, Fe and Co too low in energy beside many of their compounds, so this crystal's energy above the hull may be too high."], "caution": "The crystal's structure or ground state is in some doubt; see the notes after the results.", "structure": {"cell": {"a": 4.291, "c": 8.685}, "sites": [["Co", "2a", 0, 0, 0], ["Co", "4d", 0, 0.5, 0.25], ["Cr", "2b", 0, 0, 0.5], ["N", "8i", 0.2408, 0.2408, 0.3786]], "relaxed_in": "r²SCAN", "starting_structure": "a calculated one from the Alexandria database"}, "values": {"filled_shells": {"Co 3d": {"electrons_per_atom": 7.4, "centre_eV": -2.73, "lower_mark_eV": -5.9, "upper_mark_eV": -0.7}, "Cr 3d": {"electrons_per_atom": 4.4, "centre_eV": -3.31, "lower_mark_eV": -6.6, "upper_mark_eV": -0.5}, "N 2p": {"electrons_per_atom": 4.2, "centre_eV": -5.22, "lower_mark_eV": -6.8, "upper_mark_eV": -2.0}}, "states_at_the_fermi_level_per_eV_per_atom": 0.29, "mean_states_per_eV_per_atom_in_ranges_from_the_fermi_level": {"−1.5 to 0 eV": 0.77, "−0.3 to 0 eV": 0.37, "0 to 0.3 eV": 0.42, "0 to 1.5 eV": 0.56}, "shares_at_the_fermi_level_percent": {"Co 3d": 52, "N 2p": 24, "Cr 3d": 18, "the rest": 6}, "states_at_the_fermi_level_per_eV_per_atom_of_its_element": {"Co 3d": 0.4, "Cr 3d": 0.41, "N 2p": 0.14}}, "ground_state": {"method": "r²SCAN", "program": "our DFT code", "energy_above_hull_meV_per_atom": 123, "magnetic_order": "ferrimagnetic", "kind_of_order_is_decided_in_this_method": false}, "notes_on_the_results": {"notes": ["Within 1.5 eV of the Fermi level the density of states, per eV and atom and averaged over about 0.1 eV, is highest (1.21) at −1.15 eV. It stays above half of that from −1.33 to −0.23 eV. Within 1.5 eV of the Fermi level it is lowest (0.26) at −0.05 eV.", "The remaining notes are on the crystal's structure and ground state.", "The magnetic order is undecided, since the lowest states are too close to rank with confidence."]}, "run_times": {"this_property": ["Our DFT code, r²SCAN single point with density of states (8 atoms, 9×9×9 k-mesh, 17×17×17 k-mesh for the density of states, spin-polarised): 44 s on 16 vCPUs (AMD EPYC)."]}}